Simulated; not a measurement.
{"formula": "NaCuInBr6", "space_group": "C2", "property": "band gap", "method": {"name": "HSE06, without phonons or spin–orbit coupling", "program": "dft", "known_error": "In our tests on 44 magnetic insulators of 3d metals, HSE06 missed the measured gap, mostly an edge of absorption, by 0.7 eV on average, and was usually too wide."}, "notes": ["Whether the gap is direct is judged in the zone of the magnetic cell, which is twice as large as the crystal's primitive cell and folds its bands.", "HSE06 with spin–orbit coupling isn't set up here for magnets.", "Spin–orbit coupling, which is left out, may change this gap.", "The remaining notes are on the crystal's structure and ground state.", "r²SCAN+rVV10 can choose the wrong magnetic order, or give one to a crystal that really has none."], "caution": "The crystal's structure or ground state is in some doubt; see the notes after the results.", "structure": {"cell": {"a": 6.551, "b": 11.906, "c": 6.425, "beta": 92.17}, "sites": [["Na", "2a", 0, 0, 0], ["Cu", "2b", 0, 0.6674, 0.5], ["In", "2b", 0, 0.3406, 0.5], ["Br", "4c", 0.1483, 0.5028, 0.266], ["Br", "4c", 0.1732, 0.8156, 0.2522], ["Br", "4c", 0.1928, 0.1765, 0.2767]], "relaxed_in": "r²SCAN+rVV10", "starting_structure": "a calculated one from the Alexandria database"}, "values": {"band_gap_eV": 1.92, "gap_type": "indirect, but nearly direct", "least_direct_gap_eV": 1.95, "band_gap_with_spin_orbit_eV": null, "sizes_of_the_largest_moments_within_atomic_spheres_μB": {"Cu": 0.62}}, "ground_state": {"method": "r²SCAN+rVV10", "program": "dft", "energy_above_hull_meV_per_atom": 44, "band_gap_eV": 0.45, "magnetic_order": "antiferromagnetic", "kind_of_order_is_decided_in_this_method": false}, "notes_on_the_results": {"notes": ["The remaining notes are on the crystal's structure and ground state.", "The crystal's relaxation began in space group P312 with 9 atoms in the primitive cell, and didn't keep that symmetry.", "The magnetic order is undecided, since the lowest states are too close to rank with confidence."]}, "run_times": {"this_property": ["HSE06 single point with band energies (18 atoms, 24 k-points, bands at 6 k-points, spin-polarised): 1.8 min on 32 vCPUs (Intel Xeon)."]}}